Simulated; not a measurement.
{"formula": "Ga7AlSb8", "space_group": "F-43m", "property": "dielectric response", "method": {"name": "r²SCAN perturbation theory for the field, and r²SCAN+rVV10 finite displacements for the vibrations, at 0 K", "program": "dft", "known_error": "In our tests against measurements, in r²SCAN, electronic permittivities of main-group and closed-shell compounds were typically 4% too high (65 crystals), and static ones under 20 were 4% off (85, mostly measured at room temperature)."}, "notes": ["In our tests on crystals that have gaps under 1.5 eV and no Pb or Bi, the electronic permittivity was up to 40% off.", "The indices and the reflectance, at normal incidence, hold well below the gap and above the vibrations, and the polarisability is by Clausius and Mossotti's relation.", "Tensors have x along a and y in the plane of a and b, and a Born tensor is that of the atom at its site's listed position, with a row for each direction of the field. An element's sites are numbered in the structure's order.", "The listed frequencies are harmonic, at Γ and transverse, with each degenerate set given once. Stability away from Γ wasn't calculated.", "The static permittivity is for a cell that keeps its shape, so it leaves out any part from a piezoelectric strain.", "The values leave out spin–orbit coupling.", "The remaining notes are on the crystal's structure and ground state.", "Without spin–orbit coupling, a narrow gap in r²SCAN+rVV10 of a compound of Sb, Te, Hg or Tl can be too wide as well as too narrow.", "With spin–orbit coupling a gap in r²SCAN+rVV10 is usually too narrow, so it needn't be nearer the real one than the gap without."], "caution": "Some of these results are doubtful; see the notes after them.", "values": {"static_permittivity": 15.6, "electronic_permittivity": 14.4, "ionic_permittivity": 1.14, "refractive_index": 3.8, "principal_refractive_indices": [3.799, 3.799, 3.799], "birefringence": 0.0, "reflectance_below_the_gap": 0.34, "electronic_polarisability_Å3_per_formula_unit": 89.1, "static_permittivity_tensor": [[15.6, 0, 0], [0, 15.6, 0], [0, 0, 15.6]], "electronic_permittivity_tensor": [[14.4, 0, 0], [0, 14.4, 0], [0, 0, 14.4]], "born_charges_e": [{"site": "Ga1", "mean": 1.69}, {"site": "Ga2", "mean": 1.75, "tensor": [[1.75, 0, 0], [0, 1.75, 0.01], [0, 0.01, 1.75]]}, {"site": "Al", "mean": 1.58}, {"site": "Sb1", "mean": -1.75, "tensor": [[-1.75, 0.01, 0.01], [0.01, -1.75, 0.01], [0.01, 0.01, -1.75]]}, {"site": "Sb2", "mean": -1.69, "tensor": [[-1.69, -0.01, -0.01], [-0.01, -1.69, -0.01], [-0.01, -0.01, -1.69]]}], "infrared_active_frequencies_cm-1": [46, 60, 156, 204, 209, 214, 224, 322], "permittivity_that_each_adds": [0.0, 0.01, 0.0, 0.0, 0.0, 0.02, 0.96, 0.14], "other_optical_frequencies_cm-1": [44, 45, 56, 157, 161, 163, 202, 208, 217, 218], "highest_polar_longitudinal_frequency_cm-1": 324}, "structure": {"cell": {"a": 12.222}, "sites": [["Ga", "4a", 0, 0, 0], ["Ga", "24g", 0.0002, 0.25, 0.25], ["Al", "4b", 0.5, 0.5, 0.5], ["Sb", "16e", 0.3746, 0.3746, 0.3746], ["Sb", "16e", 0.875, 0.875, 0.875]], "relaxed_in": "r²SCAN+rVV10", "starting_structure": "an ordered model of a disordered alloy, made by putting other elements into a structure from the Materials Project or the Crystallography Open Database and relaxing it with the learned potential PET-OMat"}, "ground_state": {"method": "r²SCAN+rVV10", "program": "dft", "energy_above_hull_meV_per_atom": 1, "magnetic_order": "none"}, "notes_on_the_results": {"notes": ["The least direct gap is only 0.58 eV in r²SCAN, whose gaps are usually too narrow, so the electronic permittivity and the figures that follow from it may be too large. In our tests r²SCAN's ε∞ was 7% above measurement in GaAs, but 29% in Cu₂O, whose band edge has d states.", "Of the 1.14 that the ions add to the mean permittivity, 0.96 comes from the vibration at 224 cm⁻¹ (kinetic energy 64% Ga and 36% Sb) and 0.14 from that at 322 cm⁻¹ (87% Al and 12% Sb). The polar vibrations' mean frequency, weighted by what each adds and taken over inverse squares, is 232 cm⁻¹. That leaves out those under 224 cm⁻¹, which together add only 0.04.", "The lowest optical vibration's kinetic energy is 62% Sb and 38% Ga, and the highest one's 87% Al and 12% Sb."]}, "run_times": {"this_property": ["r²SCAN+rVV10 finite-difference Γ-point phonons with their ground state (16 atoms, 5×5×5 k-mesh): 2.2 min on 16 vCPUs (AMD EPYC).", "r²SCAN DFPT permittivity and Born charges with their ground state (16 atoms, 5×5×5 k-mesh, 5×5×5 k-mesh for the density and further k-points of its own for the field's response): 93 s on 16 vCPUs (AMD EPYC).", "Together these used 59 vCPU-minutes."]}}